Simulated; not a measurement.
{"molecule": "Fe(acac)", "what": "How (acetylacetonato)iron ionises, takes up an electron and breaks into ions, in the gas", "formula": "C5H7FeO2", "ligands": {"acac": "acetylacetonato"}, "about": "Each species is calculated as one molecule in vacuum, in its lowest form found. Molecules are chosen to fill series, and some have never been made.", "series": ["The ions of M(acac), in the gas", "The ions of FeX, in the gas", "The ions of Fe(acac)ₙ, in the gas", "Ions by the loss of acac from M(acac), in the gas", "Ions by the loss of X from FeX, in the gas", "Ions by the loss of acac from Fe(acac)ₙ, in the gas"], "method": {"program": "PySCF 2.15.1, with density fitting. Our own code converges most of its orbitals, by direct minimisation, moves the atoms, and does some of its sums in a faster order.", "structures": "Relaxed in ωB97X-D3(BJ) and def2-TZVP (def2-SVP on C and H past 12 atoms), with core potentials beyond Kr, and with diffuse s and p functions for an anion. Differences of its forces gave the harmonic vibrations. Hirshfeld's charges and spins rest on spherical, spin-restricted Hartree–Fock atoms in their ground configurations, with fractional fillings.", "search": "A neutral's shapes, conformers and spins were searched with the learned potential OrbMol-v2, and then with DFT. Each ion was relaxed in its likely spins, first in def2-SVP, from the neutral's structure, from forms that the potential proposed and, with up to 8 atoms, from stretched and bent ones. It's the lowest form that any start reached, even if its bonds changed. Other isomers weren't searched for, and may lie lower.", "energies": "Differences of single points on those structures, with all electrons and scalar relativity (X2C), in x2c-TZVPPall with diffuse s, p and d functions (on H, x2c-TZVPall with a diffuse s). Each electronic state is the lowest found in ωB97X-D3(BJ), and the other methods start from it. Open shells are unrestricted, and so is a singlet where that was found to lower it. The main method is ωB97M-V, whose VV10 term is added after convergence, and B2GP-PLYP is a double hybrid. Each species has the spin that is lowest in ωB97M-V, unless all three other functionals put another lower. PBE0, and r²SCAN more so, tend to spread a hole or an extra electron too widely, which makes such ions too stable. An anion counts only if it holds its electron, in ωB97M-V and at its own structure, since the energy of one that doesn't depends on the basis.", "CCSD(T)": "On BHandHLYP's determinant of the same state, in x2c-QZVPPall with diffuse s to f functions (on H, x2c-TZVPPall with diffuse s and p). The empty orbitals are cut to the natural ones with fillings over about 10⁻⁴, and MP2 adds the rest. The valence is correlated, with the outer core of groups 1 to 12 and the filled d shell of groups 13 and 14. It isn't extrapolated to a complete basis.", "shared_terms": "Every method's value includes the same spin–orbit shift, from two-component X2C with Boettger's screening, in a split-valence basis, with 30% exact and 70% non-collinear Slater exchange, whose spin part is scaled where a transition metal's spin would otherwise change. In tests that scaling itself lowered a state by up to 0.14 eV (2% of an ionisation energy), and which states had it isn't recorded. The shift can also miss much of a degenerate level's lowering, which matters most in small radicals of heavy metals. Adiabatic values and thresholds are for 0 K, with the same unscaled zero-point energies. Vertical ones have none. An affinity is positive where the anion lies below the neutral.", "neutrals_whose_search_was_refined_in_PBE0-D3(BJ)_in_dft": ["Fe(acac)", "acac"]}, "checks_against_measurements": ["On 24 measured vertical ionisation energies of transition metals' compounds (d⁰ and d¹⁰ halides and oxides, metallocenes and two carbonyls), ωB97M-V is off by a mean of 0.22 eV (2.3%), which passes the limit of 5% that was set beforehand, as do its trends. It had no case like this one, so this counts as unchecked.", "On 23 measured adiabatic ionisation energies of transition metals' compounds (small oxides, carbonyls, Cp compounds and three monofluorides), ωB97M-V is off by a mean of 0.22 eV (2.9%), which passes the limit of 5% that was set beforehand, as do its trends. It had no case like this one, so this counts as unchecked.", "On 36 measured adiabatic electron affinities of transition metals' compounds (mostly oxides and carbonyls, with only two halides), ωB97M-V is off by a mean of 0.20 eV (9.8%), which passes the limit of 12% that was set beforehand, as do its trends. Its mean signed error is -5.6%, and its largest is 0.82 eV. Its differences between related molecules are 32% off, and 71 of the 72 that are clearly not zero have the right sign. The other methods' mean errors are PBE0-D3(BJ) 9.5% on 36, r²SCAN-D4 10.7% on 36, B2GP-PLYP-D3(BJ) 18.5% on 36, CCSD(T) 4.9% on 30.", "On 14 measured vertical detachment energies (two thirds of them of metal halides' closed-shell anions), ωB97M-V is off by a mean of 0.13 eV (2.7%), but that is too few to judge. It gave no value for 1 more. Its mean signed error is -2.0%, and its largest is 0.22 eV. Its differences between related molecules are 17% off, and 5 of the 5 that are clearly not zero have the right sign. The other methods' mean errors are PBE0-D3(BJ) 11.1% on 14, r²SCAN-D4 15.0% on 14, B2GP-PLYP-D3(BJ) 5.4% on 14, CCSD(T) 1.2% on 14.", "On 16 measured thresholds of dissociative ionisation (of halomethanes, three hydrides and three carbonyls), ωB97M-V is off by a mean of 0.25 eV (2.1%), which passes the limit of 3% that was set beforehand, as do its trends. It had no case like this one, so this counts as unchecked.", "Vertical affinities and the other thresholds have no check of their own."], "check_of_the_search": "120 of these molecules, of up to 25 atoms, were drawn at random and calculated again from other starts, with twice the search. Of 63 main-group ones, 59 kept their ionisation energies and adiabatic affinity within 0.05 eV (about 0.5% of an ionisation energy), and in 1 a value changed by over 0.2 eV or only one search found the ion. Of 57 with a transition metal, 54 kept their ionisation energies and adiabatic affinity within 0.05 eV (about 0.5% of an ionisation energy), and in none a value changed by over 0.2 eV or only one search found the ion.", "check_in_a_second_code": "Psi4 1.11 repeated ωB97M-V's single points for 56 small molecules drawn at random, from its own first guess and with no search for the electronic state. Of 99 adiabatic ionisation energies and affinities, 88 agree within 0.02 eV (about 0.2% of an ionisation energy, or 1% of an affinity), and 9 differ by over 0.1 eV. In 8 of those Psi4's total energies are the higher, as they would be if it stopped in a higher state. The median difference is 0.3 meV. ", "doubts": ["Some of these results are doubtful; see the notes after them."], "ionisation": {"vertical_ionisation_energy": {"eV": {"ωB97M-V": 6.42, "PBE0-D3(BJ)": 6.54, "r²SCAN-D4": 6.56, "B2GP-PLYP-D3(BJ)": 6.59, "CCSD(T)": 6.66}, "agreement": "They agree on its sign, and span 0.24 eV (4% of ωB97M-V's).", "of_which_eV": {"spin–orbit": 0.0}}, "adiabatic_ionisation_energy": {"eV": {"ωB97M-V": 6.07, "PBE0-D3(BJ)": 6.18, "r²SCAN-D4": 6.19, "B2GP-PLYP-D3(BJ)": 6.2, "CCSD(T)": 6.24}, "agreement": "They agree on its sign, and span 0.17 eV (3% of ωB97M-V's).", "of_which_eV": {"zero-point": 0.01, "spin–orbit": 0.0}}, "the_ion's_relaxation_from_the_neutral's_structure_in_ωB97M-V_eV": -0.36, "the_orbital_that_is_emptied_in_ωB97M-V": {"percent_on": {"Fe 4s": 75, "O 2s": 4, "O 2p": 4, "beyond the free atoms' filled and partly filled shells": 15}, "rms_radius_Å": 1.7, "without_that_electron_it_is_a": "quintet"}}, "attachment": {"vertical_electron_affinity": {"eV": {"ωB97M-V": 0.49, "PBE0-D3(BJ)": 0.46, "r²SCAN-D4": 0.88, "B2GP-PLYP-D3(BJ)": 0.28, "CCSD(T)": 0.54}, "agreement": "They agree on its sign, and span 0.60 eV (122% of ωB97M-V's).", "of_which_eV": {"spin–orbit": 0.0}}, "adiabatic_electron_affinity": {"eV": {"ωB97M-V": 0.65, "PBE0-D3(BJ)": 0.49, "r²SCAN-D4": 0.72, "B2GP-PLYP-D3(BJ)": 0.45, "CCSD(T)": 0.6}, "agreement": "They agree on its sign, and span 0.27 eV (42% of ωB97M-V's).", "of_which_eV": {"zero-point": 0.04, "spin–orbit": 0.0}}, "anion's_vertical_detachment_energy": {"eV": {"ωB97M-V": 0.82, "PBE0-D3(BJ)": 0.65, "r²SCAN-D4": 0.96, "B2GP-PLYP-D3(BJ)": 0.61, "CCSD(T)": 0.79}, "agreement": "They agree on its sign, and span 0.35 eV (43% of ωB97M-V's).", "of_which_eV": {"spin–orbit": 0.0}}, "the_ion's_relaxation_from_the_neutral's_structure_in_ωB97M-V_eV": -0.12, "the_extra_electron's_orbital_in_the_relaxed_anion_in_ωB97M-V": {"percent_on": {"Fe 4s": 68, "Fe 3d": 16, "beyond the free atoms' filled and partly filled shells": 11}, "rms_radius_Å": 2.2, "without_that_electron_it_is_a": "sextet"}}, "breaking": {"a_threshold_is": "The least energy that an electron has to bring, for two parts at rest in their lowest forms. An ion can appear later than that, since no barrier or rate of breaking is calculated, and attachment happens only at the molecule's resonances, which aren't calculated either. A negative threshold means that the step gives out energy. To break a bond into neutrals or an ion pair, an electron usually has to excite the molecule first, which can take several eV more than the energy given. Only the breaks that are listed were calculated, and another, such as one within a ligand or the loss of H2 or HX, may need less.", "breaks": [{"parts": [{"species": "Fe", "name": "iron atom", "spins": {"Fe": "quintet", "Fe⁺": "sextet", "Fe⁻": "quartet"}, "in_ωB97M-V_eV": {"adiabatic ionisation energy": 8.07, "adiabatic electron affinity": 0.11}}, {"species": "acac", "name": "the neutral radical of the acetylacetonato ligand", "spins": {"acac": "doublet", "acac⁺": "singlet", "acac⁻": "singlet"}, "in_ωB97M-V_eV": {"adiabatic ionisation energy, to acac⁺ (rearranged)": 8.28, "adiabatic electron affinity": 2.71}, "notes": ["acac⁺ has 1 new O–C contact at a bonding distance (1.54 Å).", "In the search's def2-SVP, the lowest form with the neutral's bonds is a triplet 1.3 eV higher, which may not be a minimum."]}], "thresholds": [{"bond dissociation energy at 0 K": "Fe(acac) → Fe + acac", "eV": {"ωB97M-V": 3.22, "PBE0-D3(BJ)": 3.53, "r²SCAN-D4": 3.8, "B2GP-PLYP-D3(BJ)": 3.46, "CCSD(T)": 3.57}, "agreement": "They agree on its sign, and span 0.58 eV (18% of ωB97M-V's).", "of_which_eV": {"zero-point": -0.09, "spin–orbit": 0.0}}, {"dissociative ionisation": "e⁻ + Fe(acac) → Fe⁺ + acac + 2 e⁻", "eV": {"ωB97M-V": 11.29, "PBE0-D3(BJ)": 11.19, "r²SCAN-D4": 11.54, "B2GP-PLYP-D3(BJ)": 11.26, "CCSD(T)": 11.44}, "agreement": "They agree on its sign, and span 0.35 eV (3% of ωB97M-V's).", "of_which_eV": {"zero-point": -0.09, "spin–orbit": 0.0}, "dissociation_energy_of_Fe(acac)⁺_into_these_in_ωB97M-V_eV": 5.22}, {"dissociative ionisation": "e⁻ + Fe(acac) → Fe + acac⁺ (rearranged) + 2 e⁻", "eV": {"ωB97M-V": 11.5, "PBE0-D3(BJ)": 11.9, "r²SCAN-D4": 12.22, "B2GP-PLYP-D3(BJ)": 11.78, "CCSD(T)": 11.94}, "agreement": "They agree on its sign, and span 0.72 eV (6% of ωB97M-V's).", "of_which_eV": {"zero-point": -0.07, "spin–orbit": 0.0}, "dissociation_energy_of_Fe(acac)⁺_into_these_in_ωB97M-V_eV": 5.43}, {"dissociative attachment": "e⁻ + Fe(acac) → Fe⁻ + acac", "eV": {"ωB97M-V": 3.11, "PBE0-D3(BJ)": 3.3, "r²SCAN-D4": 3.34, "B2GP-PLYP-D3(BJ)": 3.4, "CCSD(T)": 3.64}, "agreement": "They agree on its sign, and span 0.53 eV (17% of ωB97M-V's).", "of_which_eV": {"zero-point": -0.09, "spin–orbit": 0.0}, "dissociation_energy_of_Fe(acac)⁻_into_these_in_ωB97M-V_eV": 3.76}, {"dissociative attachment": "e⁻ + Fe(acac) → Fe + acac⁻", "eV": {"ωB97M-V": 0.51, "PBE0-D3(BJ)": 0.84, "r²SCAN-D4": 1.09, "B2GP-PLYP-D3(BJ)": 0.65, "CCSD(T)": 0.82}, "agreement": "They agree on its sign, and span 0.58 eV (114% of ωB97M-V's).", "of_which_eV": {"zero-point": -0.08, "spin–orbit": 0.0}, "dissociation_energy_of_Fe(acac)⁻_into_these_in_ωB97M-V_eV": 1.15}, {"ion pair": "e⁻ + Fe(acac) → Fe⁺ + acac⁻ + e⁻", "eV": {"ωB97M-V": 8.57, "PBE0-D3(BJ)": 8.5, "r²SCAN-D4": 8.83, "B2GP-PLYP-D3(BJ)": 8.45, "CCSD(T)": 8.69}, "agreement": "They agree on its sign, and span 0.38 eV (4% of ωB97M-V's).", "of_which_eV": {"zero-point": -0.08, "spin–orbit": 0.0}}]}], "notes": ["In ωB97M-V the lowest dissociative ionisation here is e⁻ + Fe(acac) → Fe⁺ + acac + 2 e⁻, at 11.29 eV. It's the lowest in the other methods too.", "In ωB97M-V the lowest dissociative attachment here is e⁻ + Fe(acac) → Fe + acac⁻, at 0.51 eV. It's the lowest in the other methods too."]}, "structures": [{"species": "Fe(acac)", "spin": "sextet", "⟨S²⟩_in_ωB97M-V": 8.76, "spins_relaxed": ["quartet", "sextet"], "electronic_energies_of_other_low_spins_over_this_one_eV": {"quartet": {"ωB97M-V": -0.03, "PBE0-D3(BJ)": 0.24, "r²SCAN-D4": 0.16, "B2GP-PLYP-D3(BJ)": 0.45}}, "in_ωB97X-D3(BJ)": {"parts": [{"part": "Fe", "count": 1, "Hirshfeld_charge_e": 0.19, "Hirshfeld_spin": 4.74}, {"part": "acac", "count": 1, "distances_Å": {"Fe–O": [1.98, 1.98]}, "Hirshfeld_charge_e": -0.19, "Hirshfeld_spin": 0.26}], "angles_degrees": {"O–Fe–O": [89]}, "zero_point_energy_eV": 3.076, "atoms_Å": "Fe 0.000 0.000 0.000; C 1.437 -2.756 2.969; C 1.445 -1.940 1.701; O 0.412 -1.217 1.507; C 2.544 -2.012 0.827; C 2.636 -1.286 -0.373; C 3.856 -1.431 -1.248; O 1.743 -0.485 -0.806; H 1.333 -2.076 3.828; H 2.345 -3.362 3.086; H 0.552 -3.411 2.965; H 3.372 -2.668 1.096; H 4.319 -0.440 -1.379; H 3.540 -1.776 -2.244; H 4.593 -2.130 -0.832"}}, {"species": "Fe(acac)⁺", "spin": "quintet", "⟨S²⟩_in_ωB97M-V": 6.02, "spins_relaxed": ["singlet", "triplet", "quintet", "septet"], "starts_relaxed": {"by the learned potential": 26, "by DFT": 5}, "in_ωB97X-D3(BJ)": {"parts": [{"part": "Fe", "count": 1, "Hirshfeld_charge_e": 0.84, "Hirshfeld_spin": 3.66}, {"part": "acac", "count": 1, "distances_Å": {"Fe–O": [1.854, 1.854]}, "Hirshfeld_charge_e": 0.16, "Hirshfeld_spin": 0.34}], "angles_degrees": {"O–Fe–O": [100]}, "zero_point_energy_eV": 3.082, "atoms_Å": "Fe 0.000 0.000 0.000; C 1.285 -2.629 2.917; C 1.283 -1.817 1.662; O 0.218 -1.089 1.485; C 2.365 -1.862 0.767; C 2.488 -1.153 -0.438; C 3.700 -1.297 -1.300; O 1.586 -0.334 -0.899; H 1.178 -1.951 3.778; H 2.197 -3.227 3.025; H 0.403 -3.289 2.915; H 3.195 -2.515 1.037; H 4.160 -0.306 -1.437; H 3.388 -1.649 -2.296; H 4.434 -1.992 -0.875"}}, {"species": "Fe(acac)⁻", "spin": "quintet", "⟨S²⟩_in_ωB97M-V": 6.03, "spins_relaxed": ["singlet", "triplet", "quintet", "septet"], "electronic_energies_of_other_low_spins_over_this_one_eV": {"triplet": {"ωB97M-V": 0.18, "PBE0-D3(BJ)": 0.08, "r²SCAN-D4": 0.03, "B2GP-PLYP-D3(BJ)": 0.36, "note": "This is a mixture of spins (⟨S²⟩ is 3.54 in ωB97M-V), so the pure triplet's gap may differ much."}, "septet": {"ωB97M-V": 0.43, "PBE0-D3(BJ)": 0.16, "r²SCAN-D4": 0.24, "B2GP-PLYP-D3(BJ)": 0.3}}, "starts_relaxed": {"by the learned potential": 46, "by DFT": 7}, "in_ωB97X-D3(BJ)": {"parts": [{"part": "Fe", "count": 1, "Hirshfeld_charge_e": -0.47, "Hirshfeld_spin": 3.92}, {"part": "acac", "count": 1, "distances_Å": {"Fe–O": [2.111, 2.112]}, "Hirshfeld_charge_e": -0.54, "Hirshfeld_spin": 0.08}], "angles_degrees": {"O–Fe–O": [83]}, "zero_point_energy_eV": 3.04, "atoms_Å": "Fe 0.000 0.000 0.000; C -3.884 0.828 1.995; C -2.871 0.770 0.860; O -1.741 0.302 1.156; C -3.259 1.234 -0.417; C -2.393 1.224 -1.533; C -2.913 1.748 -2.864; O -1.204 0.813 -1.531; H -4.852 1.246 1.682; H -4.036 -0.189 2.390; H -3.470 1.440 2.813; H -4.274 1.617 -0.547; H -2.269 2.577 -3.198; H -2.835 0.948 -3.618; H -3.956 2.095 -2.809"}}], "notes_on_the_results": {"doubts": ["ωB97M-V is 0.54 eV from CCSD(T) for e⁻ + Fe(acac) → Fe⁻ + acac (and over 0.35 eV for 2 more thresholds), so the main value is unsure.", "The methods disagree on the spin of Fe(acac): the quartet is lower in ωB97M-V, by up to 0.03 eV. The relaxed Fe(acac) is taken as the sextet in every method.", "The methods disagree on the spin of Fe⁺: the quartet is lower in ωB97M-V, by up to 0.13 eV. The relaxed Fe⁺ is taken as the sextet in every method.", "The lowest state of Fe(acac)⁻ at the neutral's structure differs from the neutral's by more than one electron's orbital, so a spectrum's first strong band may be another's.", "In r²SCAN-D4 the vertical affinity is above the adiabatic one, by up to 0.19 eV in electronic energy, which a method's own lowest structures and states couldn't give. These are single points on ωB97X-D3(BJ)'s, so at least one of the two values is poor there."]}, "run_times": ["ωB97X-D3(BJ) relaxations of a neutral species, with its vibrations, and its single points in four functionals and with spin–orbit coupling, and its ions at that structure, its Hartree–Fock orbitals and its dipole in small fields, in PySCF, 2 runs (14 to 15 atoms): 653 to 1,910 s each on 8 vCPUs (AMD EPYC).", "CCSD(T) in a quadruple-zeta basis, in PySCF, 6 runs (15 atoms): 8,787 to 17,424 s each on 32 vCPUs (AMD EPYC, Intel Xeon).", "search over the ions' shapes, conformers and spins, with the learned potential OrbMol-v2, 2 runs (14 to 15 atoms): 89 to 151 s each on 4 vCPUs (AMD EPYC).", "ωB97X-D3(BJ) relaxations of a cation, with its vibrations, and its single points in four functionals and with spin–orbit coupling, in PySCF, 2 runs (14 to 15 atoms): 431 to 1,600 s each on 8 vCPUs (AMD EPYC).", "ωB97X-D3(BJ) relaxations of an anion, with its vibrations, and its single points in four functionals and with spin–orbit coupling, in PySCF, 2 runs (14 to 15 atoms): 517 to 2,453 s each on 8 vCPUs (Intel Xeon).", "ωB97X-D3(BJ) relaxations of a neutral species, with its vibrations, and its single points in four functionals and with spin–orbit coupling, and its ions at that structure, its Hartree–Fock orbitals and its dipole in small fields, in PySCF (1 atoms): 86 s on 4 vCPUs (AMD EPYC).", "CCSD(T) in a quadruple-zeta basis, in PySCF, 3 runs (1 atoms): 18 to 33 s each on 4 vCPUs (AMD EPYC).", "ωB97X-D3(BJ) relaxations of a cation, with its vibrations, and its single points in four functionals and with spin–orbit coupling, in PySCF (1 atoms): 60 s on 4 vCPUs (AMD EPYC).", "ωB97X-D3(BJ) relaxations of an anion, with its vibrations, and its single points in four functionals and with spin–orbit coupling, in PySCF (1 atoms): 66 s on 4 vCPUs (AMD EPYC).", "CCSD(T) in a quadruple-zeta basis, in PySCF, 6 runs (14 atoms): 240 to 1,885 s each on 16 vCPUs (AMD EPYC, Intel Xeon)."]}